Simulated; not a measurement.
{"formula": "Zr4Ru5Sn", "space_group": "P4/mmm", "property": "Mössbauer parameters", "of": {"nucleus": "119Sn"}, "method": {"name": "r²SCAN", "program": "dft", "known_error": "In our tests its isomer shifts missed 27 measured ones by 0.12 mm/s on average, and its splittings were typically a quarter off, and too large for tin(II)."}, "notes": ["The parameters are for atoms at rest. Velocities are for the γ ray of 23.87 keV. The splitting has the sign of eQVzz, for the excited level's tabulated quadrupole moment Q of −132 mb (Stone, IAEA, INDC(NDS)-0833, 2021).", "The isomer shift is against CaSnO₃ or SnO₂, from the density at the nucleus by a straight line that is fitted to the measured shifts of 27 sites. How well it ranks similar crystals hasn't been tested.", "Spin–orbit coupling is left out, which can move the gradients at and beside Sn. In our tests it moved some heavy elements' by next to nothing, and Bi's in Bi₂Se₃ by over half."], "structure": {"cell": {"a": 3.26, "c": 16.122}, "sites": [["Zr", "2g", 0, 0, 0.1007], ["Zr", "2g", 0, 0, 0.3034], ["Ru", "1c", 0.5, 0.5, 0], ["Ru", "2h", 0.5, 0.5, 0.2019], ["Ru", "2h", 0.5, 0.5, 0.4022], ["Sn", "1b", 0, 0, 0.5]], "relaxed_in": "r²SCAN", "starting_structure": "a calculated one from the Alexandria database"}, "values": {"sites": {"Sn": {"isomer_shift_mm_per_s": 1.29, "quadrupole_splitting_mm_per_s": 0.76, "Vzz_1e21_V_per_m2": -9.12, "asymmetry": 0, "Vzz_axis": "along c"}}}, "ground_state": {"method": "r²SCAN", "program": "dft", "energy_above_hull_meV_per_atom": 71, "magnetic_order": "none"}, "notes_on_the_results": {"notes": ["By Löwdin's projections, Sn's valence shell holds 1.23 s and 2.72 p electrons, of which the p orbital along the axis of Vzz holds 1.00 electrons, and the two across it 0.86 each on average. These counts move charge from anions to cations, so they compare only between sites with like neighbours, and to about 0.03 electron. In our tests an imbalance of under 0.2 electron followed the gradient poorly. In a few test crystals an s electron was worth about +3.6 mm/s of shift, and a p electron −0.4."]}, "run_times": {"this_property": ["r²SCAN single point with electric field gradients, 2 runs (10 atoms): 11 s (1,176 k-points) and 25 s (2,352 k-points) on 16 vCPUs.", "r²SCAN single point (10 atoms, 484 k-points): 21 s on 4 vCPUs (AMD EPYC).", "Together these used 11 vCPU-minutes."]}}